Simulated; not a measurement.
{"formula": "NaPuSeS", "space_group": "R3m", "property": "electric field gradients and quadrupole couplings", "method": {"name": "r²SCAN", "program": "dft", "known_error": "In our tests on 74 crystals, none a known magnet or with a U, 83 quadrupole couplings lay typically 10% from the measured ones, but small ones can be far off, and in four salts with nearly degenerate d orbitals Fe's Mössbauer splittings were mostly 1.6 to 3 times too large."}, "notes": ["The gradients are for atoms at rest. Vzz is the tensor's principal value of largest size. A coupling is the size of eQVzz/h, for the isotope's tabulated quadrupole moment Q (Stone, IAEA, INDC(NDS)-0833, 2021).", "Spin–orbit coupling is left out, which can move the gradients at and beside Pu. In our tests it moved some heavy elements' by next to nothing, and Bi's in Bi₂Se₃ by over half.", "The gradients are those of the magnetic state, whose order, uneven filling of the orbitals or slight distortion can give a site a gradient or an asymmetry that the structure's symmetry forbids. Where it makes a site's atoms differ, the largest is given. An NQR line leaves out the hyperfine field of that order, which would split it.", "The remaining notes are on the crystal's structure and ground state.", "A partly filled 5f shell has several states in r²SCAN, and a calculation can end in one that is up to 0.1 eV per atom above the lowest, with another gap and another ranking of the magnetic orders.", "r²SCAN puts the filled 5f levels of plutonium too high and the empty ones too low, so the real gap may be much wider than r²SCAN's.", "r²SCAN can choose the wrong magnetic order, or give one to a crystal that really has none."], "caution": "The crystal's structure or ground state is in some doubt; see the notes after the results.", "structure": {"cell": {"a": 4.175, "c": 20.186}, "sites": [["Na", "3a", 0, 0, 0], ["Pu", "3a", 0, 0, 0.4943], ["Se", "3a", 0, 0, 0.2433], ["S", "3a", 0, 0, 0.7551]], "relaxed_in": "r²SCAN", "starting_structure": "a calculated one from the Alexandria database"}, "values": {"sites": {"Na": {"Vzz_1e21_V_per_m2": -0.062, "asymmetry": 0.19, "Vzz_axis": "at 51° to its shortest bond (to S)", "isotope": "23Na", "quadrupole_coupling_size_MHz": 0.155, "highest_NQR_line_MHz": 0.078}, "Pu": {"Vzz_1e21_V_per_m2": null}, "Se": {"Vzz_1e21_V_per_m2": -2.17, "asymmetry": 0.77}, "S": {"Vzz_1e21_V_per_m2": 0.46, "asymmetry": 0.7, "isotope": "33S", "quadrupole_coupling_size_MHz": 0.764, "highest_NQR_line_MHz": 0.412}}}, "ground_state": {"method": "r²SCAN", "program": "dft", "energy_above_hull_meV_per_atom": 3, "magnetic_order": "ferromagnetic", "kind_of_order_is_decided_in_this_method": false}, "notes_on_the_results": {"notes": ["In 10²¹ V/m², Vzz comes out as +13.6 (asymmetry 0.24) at Pu. That isn't given as a value, since the f shell may be partly filled, and this calculation can't be relied on for which of its orbitals are filled.", "The remaining notes are on the crystal's structure and ground state.", "The ground state's moments on plutonium are the spins alone, without the orbital moments that spin–orbit coupling brings. The real moments on plutonium, and their order, may be quite different, or they may vanish.", "The magnetic order is undecided, since the lowest states are too close to rank with confidence.", "A distortion to a lower symmetry strains the crystal by up to 0.5%, which is averaged out in the structure that is given."]}, "run_times": {"this_property": ["r²SCAN single point with electric field gradients (4 atoms, 405 k-points, spin-polarised): 2.6 min on 4 vCPUs (Intel Xeon)."]}}